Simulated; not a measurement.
{"formula": "SrIrF6·2H2O", "space_group": "P2_1/c", "property": "band gap and magnetic moments under pressure", "method": {"name": "r²SCAN, from cells of slightly less and more volume with the shape and atoms relaxed, at 0 K", "program": "The DFT code (and the DFT code for the ground state's spin–orbit coupling)", "known_error": "In our tests of r²SCAN on nine mostly stiff crystals without moments, the gap's dE/d ln V was on average 1.0 eV from the measured one and its dE/dP 7 meV per GPa, though a soft crystal's error per GPa can be many times that, and those tests say nothing of a magnet's slopes."}, "notes": ["The slopes leave out spin–orbit coupling, which can change them.", "The remaining notes are on the crystal's structure and ground state.", "The magnetic orders were compared without spin–orbit coupling, which is strong on Ir, and can change which is lowest.", "r²SCAN can choose the wrong magnetic order, or give one to a crystal that really has none."], "caution": "Some of these results are doubtful; see the notes after them.", "values": {"gap_slope_with_pressure_meV_per_GPa": 8.7, "gap_slope_with_log_volume_eV": -0.21, "least_direct_gap_slope_with_log_volume_eV": -0.21, "log_moment_slope_with_log_volume": 0.03, "hydrostatic_bulk_modulus_GPa": 24.5}, "structure": {"cell": {"a": 6.024, "b": 9.692, "c": 11.803, "beta": 110.34}, "sites": [["Sr", "4e", 0.2362, 0.178, 0.0521], ["Ir", "4e", 0.1349, 0.5387, 0.2286], ["O", "4e", 0.192, 0.5878, 0.5888], ["O", "4e", 0.4336, 0.7023, 0.0109], ["H", "4e", 0.2128, 0.601, 0.6741], ["H", "4e", 0.2974, 0.6538, 0.5704], ["H", "4e", 0.3227, 0.6502, 0.9438], ["H", "4e", 0.5311, 0.1444, 0.4183], ["F", "4e", 0.0111, 0.1637, 0.1912], ["F", "4e", -0.0145, 0.6318, 0.0785], ["F", "4e", 0.1591, 0.5716, 0.8089], ["F", "4e", 0.2897, 0.0504, 0.8825], ["F", "4e", 0.2876, 0.0889, 0.6553], ["F", "4e", 0.4232, 0.6544, 0.2613]], "relaxed_in": "r²SCAN", "starting_structure": "a measured one from the Crystallography Open Database"}, "ground_state": {"method": "r²SCAN", "program": "The DFT code, and the DFT code for spin–orbit coupling, in r²SCAN's locally collinear form", "energy_above_hull_meV_per_atom": 96, "band_gap_eV": 0.57, "band_gap_with_spin_orbit_eV": 0.78, "magnetic_order": "ferromagnetic", "kind_of_order_is_decided_in_this_method": false}, "notes_on_the_results": {"notes": ["With 2% less and more volume (steps of 0.02 in ln V), and the shape and atoms relaxed, in the same magnetic order, the pressure changes by +0.51 and −0.47 GPa, which is a bulk modulus of 24.5 GPa. Each 1% of volume changes a by 0.42%, b by 0.18% and c by 0.45%, and the angles too.", "The r²SCAN gap changes by +5 meV when squeezed and by −4 meV when stretched, so dE/d ln V is −0.21 eV and dE/dP is 8.7 meV per GPa.", "The gap stays direct, so the least direct gap has nearly the same slope.", "The integral of the spin density's size, which is 0.08 μB per atom, changes by −0.05% when squeezed and by +0.05% when stretched, so d ln m/d ln V is 0.03. The net moment doesn't change.", "A slope of under 1 eV in the volume is within the method's error, so even its sign is unsure.", "The remaining notes are on the crystal's structure and ground state.", "Learned potentials relaxed some other structures of this formula and put them higher, and DFT didn't calculate them, so one may still be lower.", "The magnetic order is undecided, since the lowest states are too close to rank with confidence.", "Without a U, the gap in r²SCAN of a compound with moments on an open d shell can be several times too narrow.", "Spin–orbit coupling takes the ground state's largest spin moment from 0.51 to 0.09 μB.", "The two runs' gaps are 0.81 eV with the coupling and 0.61 eV without it, and the gap that is given adds that change to the ground state's own. With the coupling, single spins ended up to 86° from their starting order and axis, so its changes include that.", "With spin–orbit coupling, Ir's spin density can point many ways within each atom, and r²SCAN has no unique form for that. The run with it takes the locally collinear form, which follows the spin's direction at each point. The gap and Ir's spin can depend strongly on that choice, and on the code. The projected form, which is the DFT code's default and takes only the spin along one axis, tends to give narrower gaps, and the multicollinear form wider ones. None is known to be the most accurate."]}, "run_times": {"this_property": ["r²SCAN relaxation in a fixed cell, 9 runs (56 atoms, 72 k-points, spin-polarised): from 67 s (4 steps) to 8.7 min (7 steps) on 16 vCPUs, summing to 39 min.", "r²SCAN single point with band energies, 3 runs (56 atoms, 72 k-points, bands at 57 k-points, spin-polarised): 41 s to 3.6 min each on 16 vCPUs, summing to 5.1 min.", "Together these used 12 vCPU-hours."]}}